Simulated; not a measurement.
{"formula": "Ti2MnIr2AgGa2", "space_group": "P-4m2", "property": "Mössbauer parameters", "of": {"nucleus": "193Ir"}, "method": {"name": "r²SCAN", "program": "dft", "known_error": "These runs use the DFT code's usual PAW data, as the ground state did."}, "notes": ["The hyperfine field rests on the calculated magnetic order, leaves out its orbital and dipolar parts, which can be as large, and isn't given as a value. It has hardly been tested at this nucleus, and may be several times off.", "Spin–orbit coupling is left out, which can move the gradients at and beside Ir. In our tests it moved some heavy elements' by next to nothing, and Bi's in Bi₂Se₃ by over half.", "The gradients are those of the magnetic state, whose order, uneven filling of the orbitals or slight distortion can give a site a gradient or an asymmetry that the structure's symmetry forbids.", "The remaining notes are on the crystal's structure and ground state.", "r²SCAN can give a metal moments that are too large, or that the real one lacks, and can choose the wrong order."], "values": {"sites": {"Ir1": {"isomer_shift_mm_per_s": 0.76, "quadrupole_splitting_mm_per_s": 0.81, "Vzz_1e21_V_per_m2": 5.28, "asymmetry": 0, "Vzz_axis": "along c", "contact_hyperfine_field_T": null}, "Ir2": {"isomer_shift_mm_per_s": 0.61, "quadrupole_splitting_mm_per_s": -0.46, "Vzz_1e21_V_per_m2": -2.96, "asymmetry": 0, "Vzz_axis": "along c (towards a neighbouring Mn)", "contact_hyperfine_field_T": null}}, "mean_isomer_shift_mm_per_s": 0.68}, "structure": {"cell": {"a": 4.433, "c": 6.001}, "sites": [["Ti", "2g", 0, 0.5, 0.2439], ["Mn", "1a", 0, 0, 0], ["Ir", "1b", 0.5, 0.5, 0], ["Ir", "1d", 0, 0, 0.5], ["Ag", "1c", 0.5, 0.5, 0.5], ["Ga", "2g", 0, 0.5, 0.755]], "relaxed_in": "r²SCAN", "starting_structure": "a calculated one from the Open Quantum Materials Database"}, "ground_state": {"method": "r²SCAN", "program": "dft", "energy_above_hull_meV_per_atom": 130, "magnetic_order": "antiferromagnetic"}, "notes_on_the_results": {"notes": ["The parameters are for atoms at rest. Velocities are for the γ ray of 73 keV. The splitting has the sign of eQVzz, for the ground level's tabulated quadrupole moment Q of +751 mb (Stone, IAEA, INDC(NDS)-0833, 2021). A site's number counts its element's sites in the structure's order.", "At Ir1 the calculation gives a contact hyperfine field of zero.", "At Ir2 the calculation gives a contact hyperfine field of zero.", "By Löwdin's projections in the DFT code, Ir1's d orbitals hold 8.07 electrons, and dxy + dx²−y² − (dxz + dyz)/2 − dz² is −0.03, with z along the axis of Vzz; Ir2's d orbitals hold 8.09 electrons, and dxy + dx²−y² − (dxz + dyz)/2 − dz² is +0.10, with z along the axis of Vzz. These counts move charge from anions to cations, so they compare only between sites with like neighbours, and to about 0.03 electron. A positive imbalance makes Vzz more positive, but uneven p orbitals, which aren't counted, often outweigh it.", "The isomer shift is against Ir metal, from the density at the nucleus by a straight line that is fitted to the measured shifts of 7 sites. So few sites make the known error itself unsure, and five of them are complex ions, which we calculated in salts of our own choice."]}, "run_times": {"this_property": ["r²SCAN single point with electric field gradients (16 atoms, 800 k-points, spin-polarised): 2.8 min on 16 vCPUs (Intel Xeon).", "r²SCAN single point with electric field gradients on a coarser k-mesh as a check (16 atoms, 392 k-points, spin-polarised): 4.6 min on 4 vCPUs (Intel Xeon).", "r²SCAN single point (16 atoms, 392 k-points, spin-polarised): 24 s on 16 vCPUs (AMD EPYC).", "Together these used 70 vCPU-minutes."]}}